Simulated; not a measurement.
{"formula": "YIn2", "space_group": "Imma", "property": "Bader charges", "method": {"name": "r²SCAN, with Bader's analysis of the density", "program": "our DFT code", "known_error": "In our tests on over 100 crystals, our DFT code's and VASP's mean charges of an element differed by 0.01 e in the median, and by about 0.3 e at most, in perchlorates, where our DFT code's match a calculation with all the electrons."}, "notes": ["A Bader charge is not an oxidation state: in a salt it's usually smaller, and in an alloy it also counts how the atoms share the space.", "Our own script averages the atoms' charges, and gives any maximum of the density on a bond between two like atoms of a non-metal or metalloid to those atoms.", "Electrons between the atoms, as in an electride, count as an atom's unless the density has a maximum there."], "caution": "The crystal's structure or ground state is in some doubt; see the notes after the results.", "values": {"mean_charges_e": {"Y": 1.49, "In": -0.75}, "mean_basin_volumes_Å3": {"Y": 18.8, "In": 29.0}}, "structure": {"cell": {"a": 4.624, "b": 7.341, "c": 9.06}, "sites": [["Y", "4e", 0, 0.25, 0.0606], ["In", "8h", 0, 0.0446, 0.6573]], "relaxed_in": "r²SCAN", "starting_structure": "a calculated one from the Alexandria database"}, "ground_state": {"method": "r²SCAN", "program": "our DFT code", "energy_above_hull_meV_per_atom": 30, "magnetic_order": "none"}, "notes_on_the_results": {"notes": ["The remaining notes are on the crystal's structure and ground state.", "Another structure of this formula, one built by analogy with a form of LuIn₂, in space group Cmmm, lies 13 meV per atom below the crystal."]}, "run_times": {"this_property": ["Our DFT code, r²SCAN single point with Bader charges (6 atoms, 576 k-points): 23 s on 4 vCPUs (Intel Xeon)."]}}